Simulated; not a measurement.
{"formula": "ZnS", "space_group": "P3m1", "property": "relaxed structure and formation energy", "method": {"name": "r²SCAN", "program": "dft", "known_error": "On compounds other than oxides and halides in our tests, it missed measured formation enthalpies by 0.06 eV per atom and volumes by 1.6% on average. Its competing phases and elements may have used any of our builds. Put on one zero, their energies agreed within 0.13 meV per atom in nine of ten, but about one magnetic run in fifty ended in another state."}, "notes": ["A learned potential took the relaxation's first steps, and DFT finished it. No distortion of lower symmetry was looked for, except any that an order of spins or orbitals brings, so the crystal may be unstable against one.", "The hull is built from a list of measured and predicted phases of these elements, in the same method. Most of those were relaxed by a learned potential and then loosely by DFT, which in a few left the potential's cell as it was.", "A label such as Zn1 counts that element's sites, in the structure's order.", "The formation energy is relative to hcp Zn and orthorhombic S₈.", "The gap in r²SCAN is typically 20 to 30% too narrow, by our tests."], "structure": {"cell": {"a": 3.809, "c": 43.623}, "sites": [["Zn", "1a", 0, 0, 0], ["Zn", "1a", 0, 0, 0.143], ["Zn", "1a", 0, 0, 0.2861], ["Zn", "1a", 0, 0, 0.4291], ["Zn", "1a", 0, 0, 0.6431], ["Zn", "1a", 0, 0, 0.786], ["Zn", "1b", "1/3", "2/3", 0.0714], ["Zn", "1b", "1/3", "2/3", 0.2145], ["Zn", "1b", "1/3", "2/3", 0.3576], ["Zn", "1b", "1/3", "2/3", 0.5718], ["Zn", "1b", "1/3", "2/3", 0.8573], ["Zn", "1c", "2/3", "1/3", 0.5004], ["Zn", "1c", "2/3", "1/3", 0.7145], ["Zn", "1c", "2/3", "1/3", 0.9287], ["S", "1a", 0, 0, 0.0535], ["S", "1a", 0, 0, 0.1966], ["S", "1a", 0, 0, 0.3396], ["S", "1a", 0, 0, 0.4826], ["S", "1a", 0, 0, 0.6966], ["S", "1a", 0, 0, 0.8395], ["S", "1b", "1/3", "2/3", 0.125], ["S", "1b", "1/3", "2/3", 0.2681], ["S", "1b", "1/3", "2/3", 0.4112], ["S", "1b", "1/3", "2/3", 0.6253], ["S", "1b", "1/3", "2/3", 0.9108], ["S", "1c", "2/3", "1/3", 0.5539], ["S", "1c", "2/3", "1/3", 0.7681], ["S", "1c", "2/3", "1/3", 0.9822]], "relaxed_in": "r²SCAN", "before_relaxation": {"source": "a calculated one from the Materials Project", "space_group": "P3m1", "cell": {"a": 3.809, "c": 43.589}, "sites": [["Zn", "1a", 0, 0, 0], ["Zn", "1a", 0, 0, 0.1429], ["Zn", "1a", 0, 0, 0.2858], ["Zn", "1a", 0, 0, 0.4287], ["Zn", "1a", 0, 0, 0.6429], ["Zn", "1a", 0, 0, 0.7858], ["Zn", "1b", "1/3", "2/3", 0.0714], ["Zn", "1b", "1/3", "2/3", 0.2143], ["Zn", "1b", "1/3", "2/3", 0.3572], ["Zn", "1b", "1/3", "2/3", 0.5715], ["Zn", "1b", "1/3", "2/3", 0.8572], ["Zn", "1c", "2/3", "1/3", 0.5001], ["Zn", "1c", "2/3", "1/3", 0.7143], ["Zn", "1c", "2/3", "1/3", 0.9286], ["S", "1a", 0, 0, 0.0535], ["S", "1a", 0, 0, 0.1965], ["S", "1a", 0, 0, 0.3394], ["S", "1a", 0, 0, 0.4823], ["S", "1a", 0, 0, 0.6964], ["S", "1a", 0, 0, 0.8394], ["S", "1b", "1/3", "2/3", 0.125], ["S", "1b", "1/3", "2/3", 0.2679], ["S", "1b", "1/3", "2/3", 0.4109], ["S", "1b", "1/3", "2/3", 0.6251], ["S", "1b", "1/3", "2/3", 0.9108], ["S", "1c", "2/3", "1/3", 0.5537], ["S", "1c", "2/3", "1/3", 0.768], ["S", "1c", "2/3", "1/3", 0.9822]]}}, "values": {"formation_energy_eV_per_atom": -0.981, "energy_above_hull_meV_per_atom": 0, "cohesive_energy_eV_per_atom": 3.19, "band_gap_eV": 2.73, "gap_is_direct": true, "least_direct_gap_eV": 2.73, "density_g_per_cm3": 4.13, "volume_Å3_per_atom": 19.58, "magnetic_order": "none", "dimensions_of_bonding": 3, "is_polar": true, "nearest_neighbours_Å": {"Zn–S": 2.33}, "neighbours": {"Zn1, Zn2, Zn3, Zn4, Zn5, Zn6, Zn7, Zn8, Zn9, Zn10, Zn11, Zn12, Zn13 and Zn14": "4 S at 2.33 to 2.34 Å [ZnS₄ tetrahedron]", "S1, S2, S3, S4, S5, S6, S7, S8, S9, S10, S11, S12, S13 and S14": "4 Zn at 2.33 to 2.34 Å"}, "shortest_distances_of_other_pairs_Å": {"Zn–Zn": 3.81}, "lowest_mixture_of_other_formulas": [{"formula": "ZnS2", "space_group": "Pa-3", "share_of_atoms": 0.75, "formation_energy_eV_per_atom": -0.51, "structure_is_from": "the Materials Project"}, {"formula": "Zn", "share_of_atoms": 0.25}], "energy_above_that_mixture_meV_per_atom": -598}, "measured": ["Measured on ZnS (β (cubic)): band gap 3.6 eV (direct).", "Measured on ZnS (sphalerite, F-43m): band gap 3.54 eV (298 K).", "Measured on ZnS (phase not stated): band gap 3.7 eV (298 K).", "Measured on ZnS (zincblende, F-43m): band gap 3.7 eV (300 K).", "Measured on ZnS (β, F-43m): band gap 3.6 eV (0 K).", "Measured on ZnS (zinc blende, F-43m): band gap 3.7 eV.", "Measured on ZnS (phase not stated): cohesive energy 3.16 eV per atom.", "Measured on ZnS (phase not stated): cohesive energy 145.8 kcal/mol, or 3.161 eV per atom (atomization energy per formula unit).", "Measured on ZnS (phase not stated): cohesive energy 3.18 eV per atom (printed per chemical bond, four bonds per atom pair).", "Measured on ZnS (wurtzite, P63mc): density 4.0859 g/cm³ (298 K, X-ray diffraction).", "Measured on ZnS (phase not stated): density 4.1 g/cm³.", "Measured on ZnS (phase not stated): density 4.1 g/cm³ (Ag-activated, small amount).", "Measured on ZnS (zincblende, F-43m): formation enthalpy -206 kJ/mol (298.15 K).", "Measured on ZnS (cubic, F-43m): formation enthalpy -205.2 kJ/mol (298 K).", "Measured on ZnS (phase not stated): formation enthalpy -205.6 kJ/mol (298 K).", "Measured on ZnS (4-layer polytype, P63mc): volume 19.81 Å³/atom (diffraction).", "Measured on ZnS (10-layer polytype, P63mc): volume 19.76 Å³/atom (diffraction)."], "notes_on_the_results": {"notes": ["Through its 4 S, each Zn shares corners with 12 Zn (Zn–S–Zn 109 to 110°).", "Another structure of this formula, a measured one (COD 9000107) in space group F-43m, lies 1 meV per atom below the crystal, which counts as a tie, and has nearly the same volume.", "No moments survive from a start with parallel spins.", "The band gap is direct, at Γ."]}, "run_times": {"relaxation_and_ground_state": ["The learned potential PET-MAD, first guess at the structure, which DFT may not use (28 atoms): 10 s on 4 vCPUs (AMD EPYC).", "r²SCAN single point, 2 runs (28 atoms): 15 s (100 k-points) and 17 s (36 k-points, spin-polarised) on 16 vCPUs (AMD EPYC).", "r²SCAN relaxation (28 atoms, 36 k-points, 4 steps): 14 s on 16 vCPUs (AMD EPYC).", "r²SCAN single point with band energies, 2 runs (28 atoms, 36 k-points): 11 s (bands at 8 k-points) and 19 s (bands at 28 k-points) on 16 vCPUs (AMD EPYC).", "Together these used 21 vCPU-minutes."]}}